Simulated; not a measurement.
{"formula": "Fe3Ga", "space_group": "Fm-3m", "property": "the elastic constants, and the bulk, shear and Young's moduli", "method": {"name": "small strains, starting from the crystal as relaxed in r²SCAN+D4", "program": "our DFT code", "run_in": "r²SCAN+D4", "as_run": ["Our DFT code strained the relaxed crystal, in r²SCAN+D4."], "in_general": "The cell is strained slightly along each independent direction, its atoms are relaxed, and the elastic constants are read from the stresses, in the ground state's own method and magnetic order. The moduli are Hill's means for a dense polycrystal at 0 K. They say how a perfect crystal gives at first, and nothing of when it yields or breaks. Our DFT code, VASP or ABINIT gives the forces and stresses, and our own scripts fit the constants to them. Outside our DFT code they also relax the atoms, and they correct VASP's stress for its cutoff.", "caveats": ["Fe–Ga crystals of this composition are usually body-centred cubic, and only partly ordered. This is their fully ordered form, in Fm-3m, with the same cubic axes."]}, "notes": ["Our DFT code strained the relaxed crystal, in r²SCAN+D4."], "caution": "Some of these results are doubtful; see the notes after them.", "values": {"bulk_modulus_in_GPa": null, "shear_modulus_in_GPa": null, "Young's_modulus_in_GPa": null}, "structure": {"cell": {"a": 5.775}, "sites": [["Fe", "4a", 0, 0, 0], ["Fe", "8c", 0.25, 0.25, 0.25], ["Ga", "4b", 0.5, 0.5, 0.5]], "relaxed_in": "r²SCAN+D4", "starting_structure": "a calculated one from the Materials Project"}, "notes_on_the_results": {"notes": ["Stiffness: no reliable result. A strained cell lies 1.7 meV per atom lower than it would if its stress were linear in the strain, so the stresses give no reliable elastic constants. That can happen where a strain lets an open shell's orbitals or spins settle into another state, or where the crystal is near an instability.", "A linear fit to the stresses all the same gives, in GPa, C₁₁ = 42.4, C₁₂ = 220, C₄₄ = 76.2 (atoms relaxed under strains of about 2%). By those the crystal would be mechanically unstable. These numbers may be far off, and don't count as results."]}, "run_times": {"this_calculation": ["Our DFT code, r²SCAN+D4 relaxation in a fixed cell for the elastic constants, 3 runs (4 atoms, 18×18×18 k-mesh, spin-polarised): from 11 s (1 step) to 88 s (3 steps) on 16 vCPUs (AMD EPYC), summing to 2.4 min.", "dftd4, D4 dispersion coefficients under strain (4 atoms): 2 s on 4 vCPUs (AMD EPYC).", "Together these used 39 vCPU-minutes."]}}